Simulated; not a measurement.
{"formula": "Na4CrIr3S8", "space_group": "R-3m", "property": "electric field gradients and quadrupole couplings", "method": {"name": "r²SCAN", "program": "dft", "known_error": "These runs use the DFT code's usual PAW data, as the ground state did."}, "notes": ["The gradients are for atoms at rest. Vzz is the tensor's principal value of largest size. A coupling is the size of eQVzz/h, for the isotope's tabulated quadrupole moment Q (Stone, IAEA, INDC(NDS)-0833, 2021). A site's number counts its element's sites in the structure's order.", "Spin–orbit coupling is left out, which can move the gradients at and beside Ir. In our tests it moved some heavy elements' by next to nothing, and Bi's in Bi₂Se₃ by over half.", "The gradients are those of the magnetic state, whose order, uneven filling of the orbitals or slight distortion can give a site a gradient or an asymmetry that the structure's symmetry forbids. Where it makes a site's atoms differ, the largest is given. An NQR line leaves out the hyperfine field of that order, which would split it.", "The remaining notes are on the crystal's structure and ground state.", "A non-collinear magnetic order, of which none was calculated, may be lower.", "r²SCAN can choose the wrong magnetic order, or give one to a crystal that really has none."], "caution": "Some of these results are doubtful; see the notes after them.", "structure": {"cell": {"a": 7.235, "c": 18.867}, "sites": [["Na", "3a", 0, 0, 0], ["Na", "9e", 0.5, 0, 0], ["Cr", "3b", 0, 0, 0.5], ["Ir", "9d", 0.5, 0, 0.5], ["S", "6c", 0, 0, 0.2287], ["S", "18h", 0.1647, 0.8353, 0.1018]], "relaxed_in": "r²SCAN", "starting_structure": "a calculated one from the Alexandria database"}, "values": {"sites": {"Na1": {"Vzz_1e21_V_per_m2": -0.31, "asymmetry": 0.01, "isotope": "23Na", "quadrupole_coupling_size_MHz": 0.768, "highest_NQR_line_MHz": 0.384}, "Na2": {"Vzz_1e21_V_per_m2": -0.15, "asymmetry": 0.81, "isotope": "23Na", "quadrupole_coupling_size_MHz": 0.376, "highest_NQR_line_MHz": 0.208}, "Cr": {"Vzz_1e21_V_per_m2": 2.09, "asymmetry": 0.01, "isotope": "53Cr", "quadrupole_coupling_size_MHz": 7.57, "highest_NQR_line_MHz": 3.79}, "Ir": {"Vzz_1e21_V_per_m2": 8.49, "asymmetry": 0.95, "Vzz_axis": "at 53° to its shortest bond (to S)", "isotope": "191Ir", "quadrupole_coupling_size_MHz": 168, "highest_NQR_line_MHz": 95.6}, "S1": {"Vzz_1e21_V_per_m2": -5.3, "asymmetry": 0.0, "isotope": "33S", "quadrupole_coupling_size_MHz": 8.89, "highest_NQR_line_MHz": 4.44}, "S2": {"Vzz_1e21_V_per_m2": -6.65, "asymmetry": 0.58, "isotope": "33S", "quadrupole_coupling_size_MHz": 11.2, "highest_NQR_line_MHz": 5.88}}}, "ground_state": {"method": "r²SCAN", "program": "dft", "energy_above_hull_meV_per_atom": 28, "magnetic_order": "antiferromagnetic"}, "notes_on_the_results": {"notes": ["By Löwdin's projections in the DFT code, Ir's d orbitals hold 7.85 electrons, and dxy + dx²−y² − (dxz + dyz)/2 − dz² is −0.07, with z along the axis of Vzz. These counts move charge from anions to cations, so they compare only between sites with like neighbours, and to about 0.03 electron. A positive imbalance makes Vzz more positive, but uneven p orbitals, which aren't counted, often outweigh it.", "The gradient at Ir is less sure than the known error says.", "Where the asymmetry is near 1, Vzz's sign and axis say little.", "The remaining notes are on the crystal's structure and ground state.", "Without a U, the gap in r²SCAN of a compound with moments on an open d shell can be several times too narrow."]}, "run_times": {"this_property": ["r²SCAN single point with electric field gradients (32 atoms, 100 k-points, spin-polarised): 2.1 min on 16 vCPUs (Intel Xeon).", "r²SCAN single point (32 atoms, 100 k-points, spin-polarised): 28 s on 16 vCPUs (AMD EPYC).", "Together these used 42 vCPU-minutes."]}}